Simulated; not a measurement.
{"formula": "CaSc2Te4", "space_group": "P2/m", "property": "dielectric response", "method": {"name": "r²SCAN perturbation theory for the field, and r²SCAN+rVV10 finite displacements for the vibrations, at 0 K", "program": "dft", "known_error": "In our tests against measurements, in r²SCAN, electronic permittivities over 5, in transition metals' compounds, were typically 16% too high (12 crystals), and static ones under 20 in those compounds were 13% off (10, mostly measured at room temperature)."}, "notes": ["In our tests on crystals that have gaps under 1.5 eV and no Pb or Bi, the electronic permittivity was up to 40% off.", "The indices and the reflectance, at normal incidence, hold well below the gap and above the vibrations, and the polarisability is by Clausius and Mossotti's relation. A single permittivity is a mean over directions, and the single index and the reflectance follow from the mean electronic permittivity. The principal indices are listed lowest first, and the birefringence is their spread.", "Tensors have x along a and y in the plane of a and b, and a Born tensor is that of the atom at its site's listed position, with a row for each direction of the field. An element's sites are numbered in the structure's order.", "The listed frequencies are harmonic, at Γ and transverse, with each degenerate set given once. Stability away from Γ wasn't calculated.", "The remaining notes are on the crystal's structure and ground state.", "The ground state's two gaps alone don't show whether spin–orbit coupling has inverted the bands.", "With spin–orbit coupling a gap in r²SCAN+rVV10 is usually too narrow, unless the bands are inverted, so it needn't be nearer the real one than the gap without."], "caution": "Some of these results are doubtful; see the notes after them.", "structure": {"cell": {"a": 7.175, "b": 4.211, "c": 7.577, "beta": 107.71}, "sites": [["Ca", "1a", 0, 0, 0], ["Sc", "1f", 0, 0.5, 0.5], ["Sc", "1g", 0.5, 0, 0.5], ["Te", "2m", 0.2457, 0, 0.7289], ["Te", "2n", 0.2647, 0.5, 0.2661]], "relaxed_in": "r²SCAN+rVV10", "starting_structure": "a calculated one, made by putting other elements into a structure from the Materials Project or the Crystallography Open Database and relaxing it with the learned potential PET-OMat"}, "values": {"static_permittivity": 17.7, "electronic_permittivity": 8.91, "ionic_permittivity": 8.76, "refractive_index": 2.98, "principal_refractive_indices": [2.636, 3.11, 3.179], "birefringence": 0.543, "reflectance_below_the_gap": 0.248, "electronic_polarisability_Å3_per_formula_unit": 37.7, "static_permittivity_tensor": [[21.4, 0, -0.2], [0, 19.9, 0], [-0.2, 0, 11.7]], "electronic_permittivity_tensor": [[10.1, 0, -0.13], [0, 9.67, 0], [-0.13, 0, 6.95]], "born_charges_e": [{"site": "Ca", "mean": 2.83, "tensor": [[2.24, 0, -0.18], [0, 2.25, 0], [-0.17, 0, 3.98]]}, {"site": "Sc1", "mean": 3.16, "tensor": [[3.63, 0, 0.21], [0, 4.39, 0], [-0.12, 0, 1.47]]}, {"site": "Sc2", "mean": 3.99, "tensor": [[5.45, 0, -0.29], [0, 4.43, 0], [0.03, 0, 2.08]]}, {"site": "Te1", "mean": -2.48, "tensor": [[-3.28, 0, 0.72], [0, -2.51, 0], [0.72, 0, -1.66]]}, {"site": "Te2", "mean": -2.51, "tensor": [[-2.38, 0, -0.59], [0, -3.02, 0], [-0.59, 0, -2.11]]}], "infrared_active_frequencies_cm-1": [60, 63, 80, 147, 159, 164, 172, 174, 176, 190, 250, 257], "permittivity_that_each_adds": [0.21, 0.24, 0.38, 0.04, 0.99, 1.02, 0.56, 2.11, 2.02, 1.12, 0.0, 0.07], "other_optical_frequencies_cm-1": [86, 87, 108, 113, 116, 144], "highest_polar_longitudinal_frequency_cm-1": 265}, "ground_state": {"method": "r²SCAN+rVV10", "program": "dft", "energy_above_hull_meV_per_atom": 19, "magnetic_order": "none"}, "notes_on_the_results": {"notes": ["The least direct gap is only 0.44 eV in r²SCAN+rVV10, whose gaps are usually too narrow, so the electronic permittivity and the figures that grow with it may be too large. In our tests r²SCAN's ε∞ was 7% above measurement in GaAs, but 29% in Cu₂O, whose band edge has d states.", "Of the 8.76 that the ions add to the mean permittivity, 2.11 comes from the vibration at 174 cm⁻¹ (kinetic energy 44% Sc, 30% Ca and 27% Te), 2.02 from that at 176 cm⁻¹ (37% Ca, 35% Sc and 28% Te) and 1.12 from that at 190 cm⁻¹ (47% Ca, 29% Te and 24% Sc). The lowest vibration that adds 0.1 or more is at 60 cm⁻¹ (80% Te and 11% Sc), and adds 0.21. The polar vibrations' mean frequency, weighted by what each adds and taken over inverse squares, is 140 cm⁻¹.", "The lowest optical vibration's kinetic energy is 80% Te and 11% Sc, and the highest one's 82% Sc.", "Spin–orbit coupling more than halves the gap in r²SCAN+rVV10, so these values, which leave it out, may be far off.", "The structure's symmetry forbids piezoelectricity.", "The remaining notes are on the crystal's structure and ground state.", "In r²SCAN+rVV10, a gap as narrow as this crystal's is often half the real one, or less."]}, "run_times": {"this_property": ["r²SCAN+rVV10 finite-difference Γ-point phonons with their ground state (7 atoms, 180 k-points): 8 s on one H100 GPU.", "r²SCAN DFPT permittivity and Born charges with their ground state (7 atoms, 180 k-points, further k-points of its own for the field's response): 6.1 min on 4 vCPUs (Intel Xeon 6975P-C).", "Together these used 24 vCPU-minutes and 8 s of an H100."]}}